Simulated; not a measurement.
{"material": "amorphous SiO₂/largely crystalline HfO₂ with an oxide layer of 75% Sc and 25% Al", "family": "dipole layers between amorphous silica and largely crystalline hafnia", "design": {"dopant": "Sc", "codopant": "Al", "share": 25}, "added_cations_1e14_per_cm2": {"Al": 1.81, "Sc": 5.44}, "method": "Learned potentials made this structure. NEP89 quenched the two films, and PET-MAD relaxed them, and then, with every mass set to 25 u, melted the middle of the stack at 5000 K, held it at 3200 K for 4.5 ps, cooled it to 1400 K in 9 ps and then to 100 K, and relaxed it. r²SCAN at 500 eV (PAW, Γ point, dipole correction) then relaxed it for up to 12 steps, towards 0.12 eV/Å. Atoms tagged 0 stayed where the potentials put them, and those tagged 2 moved as one body. The undoped stacks' and crystalline oxides' values were calculated beforehand in the DFT code, with the same PAW files. A threshold shift is the vacuum step of a blank, which is the same stack with a layer of HfO₂, less this stack's.", "check_against_measurements": "This method missed its check: for six elements, differences between mean shifts were 0.32 V off, where 0.25 was allowed and predicting no change gives 0.44. That supports a large change's direction, and not its size. The other quantities are unchecked. Measured with Al alone, in other stacks: +40 mV for each 10¹⁴/cm² (Suarez-Segovia et al., IEEE Electron Device Letters), and +0.12 V for 0.56 nm of its oxide (Zheng et al., IEEE Transactions on Electron Devices, 2022). Measured with Sc alone, in other stacks: −0.05 V for a whole film of its oxide, with fixed charge taken out (Adachi et al., ECS Transactions 11(4), 157, 2007).", "limits": "There is no silicon channel, gate metal or fixed charge, and the layer was put at the interface by hand. The potentials have no explicit long-range electrostatics. PET-MAD's energies favour large dipoles more than r²SCAN's do, so it probably exaggerates differences between layers. The slab's free faces can set its gap. The melt's height is fixed by an assumed volume for each oxide, which the added thickness mostly repeats.", "note": "This is one small glass. Its step scatters from glass to glass by 0.6 to 1.2 V, depending on the layer, so only the mean of many is a prediction. A state's shares are as the DFT code divides it among the atoms, and another division would give other shares.", "zero_of_the_shifts": "The blank only adds HfO₂ to HfO₂, which should shift nothing, yet its vacuum step lies 0.26 ± 0.05 V from that of the stack with no layer, for an unknown cause. So the zero of these shifts is unsure by about that much, and those from the blank were mostly more negative than the measured ones. This layer's mean shift is negative from the blank and positive from the stack with no layer, so the calculation doesn't show which way it moves a threshold.", "threshold_shift_of_all_cells_V": {"mean": -0.063, "standard_error": 0.067, "cells": 127, "mean_from_the_stack_with_no_layer": 0.198}, "r2SCAN": {"vacuum_step_hafnia_less_silica_eV": -2.248, "slab_gap_eV": 3.739, "highest_filled_state_shares": {"O": 0.93, "Si": 0.02, "Hf": 0.01, "Sc": 0.04, "Al": 0.0}, "lowest_empty_state_shares": {"O": 0.39, "Si": 0.0, "Hf": 0.61, "Sc": 0.0, "Al": 0.0}, "threshold_shift_V": 1.221, "largest_force_left_eV_per_angstrom": 0.109, "dopants": {"Al": {"effective_coordination_number": 3.98, "oxygen_bond_angstrom": 1.773, "share_of_its_oxygens_on_Si": 0.0, "share_of_its_oxygens_on_Hf": 0.86}, "Sc": {"effective_coordination_number": 4.54, "oxygen_bond_angstrom": 2.07, "share_of_its_oxygens_on_Si": 0.32, "share_of_its_oxygens_on_Hf": 0.59}}, "Si_O_Si_bridges": 44, "oxygens_on_one_Si": 8, "O_O_bonds": 0}, "structure_from_the_learned_potentials": {"cell_angstrom": [10.5, 10.5, 29.0], "elements": "O Si O Si O O O O O O Si O Si O O O O Si O Si O O O Si O O Si O O O O Si Si Si O O Si O Si O O O O O O O Si Si Si O Si O Si Si O Si O O O O Si O Si Si O O O O O O Si O O Hf O O O O O O O Hf O O Hf O O Hf Hf Hf Hf O O O O O Hf O O O O O Hf O Hf Hf Hf O Hf O Hf Hf O O O Hf O Hf Hf O O O O Hf O O O O O O Hf O O Hf O O Hf O O Hf Hf O O O O Sc Al Sc Sc O O O O O O O Sc Al O O Sc O Sc O", "tags": "10001100010110110101101110011001111100011100111000100111100001000000010011211212221112221112221121211221212112211211211221221222211222112112221111111111111111111111", "positions_angstrom": [[1.318, 2.835, 10.691], [8.499, 0.38, 6.654], [6.005, 5.307, 8.247], [9.253, 5.872, 7.189], [7.158, 2.326, 12.203], [6.982, 3.792, 10.127], [2.183, 1.842, 8.435], [8.112, 10.235, 8.098], [0.698, 2.908, 6.515], [6.957, 8.748, 9.427], [9.8, 2.844, 7.362], [9.656, 6.644, 13.374], [0.978, 1.732, 9.554], [5.594, 0.103, 7.628], [3.0, 4.157, 12.269], [0.025, 9.537, 12.536], [1.512, 9.627, 8.104], [6.751, 10.43, 14.184], [10.091, 1.973, 8.698], [8.38, 7.885, 9.666], [4.373, 4.145, 9.98], [7.318, 10.379, 5.642], [6.428, 0.827, 10.081], [4.212, 4.829, 11.45], [6.455, 10.388, 12.573], [7.854, 5.862, 6.357], [1.434, 7.113, 6.34], [9.553, 2.711, 18.227], [2.723, 8.322, 10.084], [1.994, 0.681, 6.075], [9.397, 4.352, 7.728], [0.656, 5.984, 13.059], [10.054, 10.033, 11.083], [1.564, 3.385, 12.18], [4.37, 4.187, 16.31], [3.313, 8.629, 12.687], [5.011, 2.874, 6.439], [5.503, 6.865, 6.139], [4.252, 7.87, 6.147], [7.995, 5.417, 16.04], [1.473, 6.889, 12.007], [0.76, 0.373, 10.384], [9.069, 6.907, 8.453], [4.816, 9.271, 5.431], [9.629, 8.846, 10.065], [3.972, 6.413, 11.346], [6.978, 3.852, 11.761], [2.5, 8.381, 8.495], [2.096, 2.129, 6.831], [8.59, 2.023, 6.632], [2.871, 7.602, 11.539], [5.71, 4.23, 5.858], [5.738, 3.947, 9.123], [8.168, 6.411, 12.549], [8.133, 7.002, 11.035], [7.219, 0.86, 11.529], [0.428, 4.507, 12.448], [1.685, 7.072, 7.96], [0.053, 6.23, 6.221], [9.991, 10.393, 6.348], [1.025, 9.971, 6.574], [5.568, 4.488, 12.262], [6.66, 10.376, 8.81], [6.28, 5.552, 6.646], [3.852, 8.416, 7.614], [5.303, 1.534, 5.557], [3.381, 3.003, 6.405], [5.571, 2.79, 7.984], [1.128, 8.597, 5.745], [1.635, 2.32, 13.395], [5.718, 0.02, 6.005], [2.946, 6.941, 5.654], [9.878, 10.307, 17.919], [8.132, 9.028, 17.644], [6.393, 9.219, 21.749], [10.29, 7.638, 17.545], [4.209, 6.975, 15.197], [6.39, 3.972, 21.75], [2.376, 6.368, 17.358], [8.143, 3.646, 23.561], [8.143, 8.897, 23.562], [4.641, 5.086, 22.044], [2.205, 9.353, 17.595], [1.36, 0.01, 19.917], [9.989, 1.19, 19.449], [9.892, 9.22, 21.746], [1.149, 1.204, 23.509], [8.141, 10.335, 22.036], [3.016, 5.418, 15.69], [2.956, 1.823, 19.482], [0.872, 3.68, 18.102], [9.895, 1.245, 21.555], [4.643, 1.204, 23.508], [2.889, 3.973, 21.751], [1.302, 5.827, 14.538], [1.686, 1.578, 17.601], [4.643, 10.334, 22.037], [0.987, 5.182, 19.849], [1.14, 3.644, 23.569], [6.298, 5.277, 17.965], [6.648, 10.438, 17.737], [6.392, 6.496, 21.559], [2.891, 7.75, 23.14], [10.037, 5.215, 17.709], [2.891, 2.497, 23.136], [1.997, 1.857, 15.268], [9.892, 2.499, 23.137], [8.234, 5.378, 19.747], [2.856, 9.063, 19.502], [1.138, 8.897, 23.563], [1.142, 5.084, 22.043], [9.947, 6.605, 19.347], [3.375, 0.38, 15.281], [2.894, 1.25, 21.548], [1.474, 7.622, 19.595], [4.982, 3.759, 18.219], [4.638, 3.644, 23.564], [6.339, 6.75, 19.252], [2.868, 5.986, 19.422], [9.895, 3.969, 21.75], [8.135, 1.207, 23.506], [8.252, 7.899, 19.329], [1.148, 6.456, 23.512], [1.141, 10.336, 22.035], [6.472, 7.79, 17.503], [2.896, 6.5, 21.556], [2.89, 9.224, 21.754], [9.892, 6.496, 21.559], [8.144, 6.456, 23.514], [4.439, 1.67, 17.808], [6.198, 1.166, 19.352], [6.39, 1.246, 21.55], [4.643, 8.893, 23.562], [6.393, 7.748, 23.141], [5.757, 9.275, 14.954], [8.121, 0.426, 19.922], [9.892, 7.752, 23.138], [4.726, 2.601, 20.019], [2.903, 3.938, 18.654], [6.39, 2.498, 23.134], [8.144, 5.086, 22.041], [4.642, 6.453, 23.518], [1.367, 8.404, 15.319], [4.371, 10.466, 19.878], [4.733, 5.266, 19.891], [9.578, 6.382, 15.841], [1.437, 7.863, 16.99], [3.464, 8.83, 14.563], [5.183, 0.52, 16.316], [1.064, 2.548, 19.844], [4.249, 7.636, 19.285], [0.552, 0.518, 15.48], [6.815, 2.786, 18.375], [8.328, 10.265, 14.392], [7.087, 6.967, 13.576], [8.122, 4.792, 12.366], [6.462, 7.223, 15.428], [0.934, 0.053, 17.152], [6.24, 1.274, 14.942], [8.516, 8.136, 15.832], [10.082, 9.466, 14.396], [1.639, 3.702, 16.137], [8.118, 4.307, 17.843], [8.755, 0.504, 11.25]]}, "structure_after_r2SCAN": {"cell_angstrom": [10.5, 10.5, 29.0], "elements": "O Si O Si O O O O O O Si O Si O O O O Si O Si O O O Si O O Si O O O O Si Si Si O O Si O Si O O O O O O O Si Si Si O Si O Si Si O Si O O O O Si O Si Si O O O O O O Si O O Hf O O O O O O O Hf O O Hf O O Hf Hf Hf Hf O O O O O Hf O O O O O Hf O Hf Hf Hf O Hf O Hf Hf O O O Hf O Hf Hf O O O O Hf O O O O O O Hf O O Hf O O Hf O O Hf Hf O O O O Sc Al Sc Sc O O O O O O O Sc Al O O Sc O Sc O", "tags": "10001100010110110101101110011001111100011100111000100111100001000000010011211212221112221112221121211221212112211211211221221222211222112112221111111111111111111111", "positions_angstrom": [[1.325, 2.922, 10.589], [8.499, 0.38, 6.654], [6.005, 5.307, 8.247], [9.253, 5.872, 7.189], [7.171, 2.304, 12.204], [6.97, 3.78, 10.133], [2.183, 1.842, 8.435], [8.112, 10.235, 8.098], [0.698, 2.908, 6.515], [6.94, 8.763, 9.425], [9.8, 2.844, 7.362], [9.627, 6.658, 13.266], [0.98, 1.744, 9.535], [5.594, 0.103, 7.628], [2.97, 4.205, 12.282], [-0.023, 9.468, 12.448], [1.512, 9.627, 8.104], [6.711, 10.391, 14.05], [10.091, 1.973, 8.698], [8.375, 7.908, 9.616], [4.367, 4.14, 9.979], [7.318, 10.379, 5.642], [6.434, 0.873, 10.04], [4.211, 4.821, 11.445], [6.469, 10.324, 12.44], [7.854, 5.862, 6.357], [1.434, 7.113, 6.34], [9.545, 2.632, 17.975], [2.747, 8.326, 10.067], [1.994, 0.681, 6.075], [9.397, 4.352, 7.728], [0.622, 5.998, 12.956], [10.052, 10.047, 11.017], [1.547, 3.411, 12.09], [4.344, 4.08, 16.062], [3.295, 8.649, 12.612], [5.011, 2.874, 6.439], [5.503, 6.865, 6.139], [4.252, 7.87, 6.147], [7.956, 5.432, 15.812], [1.476, 6.871, 11.919], [0.789, 0.403, 10.397], [9.069, 6.907, 8.453], [4.816, 9.271, 5.431], [9.623, 8.877, 9.989], [3.998, 6.409, 11.349], [6.964, 3.824, 11.763], [2.5, 8.381, 8.495], [2.096, 2.129, 6.831], [8.59, 2.023, 6.632], [2.884, 7.588, 11.495], [5.71, 4.23, 5.858], [5.738, 3.947, 9.123], [8.144, 6.415, 12.454], [8.143, 6.99, 10.954], [7.237, 0.864, 11.472], [0.396, 4.508, 12.382], [1.685, 7.072, 7.96], [0.053, 6.23, 6.221], [9.991, 10.393, 6.348], [1.025, 9.971, 6.574], [5.543, 4.434, 12.275], [6.66, 10.376, 8.81], [6.28, 5.552, 6.646], [3.852, 8.416, 7.614], [5.303, 1.534, 5.557], [3.381, 3.003, 6.405], [5.571, 2.79, 7.984], [1.128, 8.597, 5.745], [1.608, 2.258, 13.21], [5.718, 0.02, 6.005], [2.946, 6.941, 5.654], [9.924, 10.206, 17.654], [8.131, 9.001, 17.455], [6.402, 9.132, 21.48], [10.312, 7.552, 17.345], [4.192, 6.914, 15.035], [6.4, 3.885, 21.481], [2.383, 6.262, 17.122], [8.153, 3.559, 23.292], [8.152, 8.81, 23.293], [4.65, 4.999, 21.774], [2.274, 9.268, 17.361], [1.378, -0.08, 19.66], [10.018, 1.103, 19.165], [9.901, 9.133, 21.476], [1.159, 1.116, 23.239], [8.151, 10.248, 21.766], [3.023, 5.336, 15.438], [2.95, 1.768, 19.237], [0.852, 3.618, 17.856], [9.904, 1.158, 21.285], [4.653, 1.116, 23.239], [2.898, 3.886, 21.482], [1.226, 5.853, 14.453], [1.657, 1.487, 17.376], [4.652, 10.246, 21.767], [0.985, 5.104, 19.589], [1.149, 3.556, 23.3], [6.273, 5.217, 17.692], [6.639, 10.394, 17.499], [6.401, 6.409, 21.29], [2.901, 7.662, 22.871], [10.011, 5.137, 17.448], [2.901, 2.41, 22.866], [1.977, 1.801, 15.067], [9.902, 2.412, 22.867], [8.218, 5.288, 19.482], [2.892, 8.977, 19.257], [1.147, 8.81, 23.294], [1.151, 4.997, 21.774], [9.94, 6.522, 19.095], [3.325, 0.319, 15.123], [2.904, 1.163, 21.279], [1.504, 7.538, 19.329], [4.973, 3.686, 17.965], [4.647, 3.557, 23.295], [6.347, 6.658, 19.007], [2.875, 5.897, 19.16], [9.904, 3.882, 21.48], [8.144, 1.12, 23.237], [8.268, 7.822, 19.111], [1.157, 6.369, 23.243], [1.15, 10.249, 21.766], [6.481, 7.755, 17.315], [2.906, 6.412, 21.287], [2.9, 9.137, 21.484], [9.901, 6.408, 21.29], [8.153, 6.368, 23.245], [4.41, 1.609, 17.592], [6.205, 1.105, 19.105], [6.4, 1.159, 21.281], [4.652, 8.806, 23.293], [6.402, 7.66, 22.871], [5.734, 9.238, 14.832], [8.14, 0.322, 19.639], [9.902, 7.665, 22.869], [4.735, 2.528, 19.782], [2.895, 3.85, 18.425], [6.399, 2.411, 22.864], [8.153, 4.998, 21.772], [4.652, 6.366, 23.249], [1.327, 8.415, 15.184], [4.404, 10.375, 19.625], [4.741, 5.179, 19.637], [9.581, 6.353, 15.637], [1.456, 7.767, 16.811], [3.423, 8.793, 14.476], [5.139, 0.456, 16.125], [1.051, 2.476, 19.602], [4.263, 7.54, 19.025], [0.52, 0.498, 15.25], [6.806, 2.723, 18.121], [8.278, 10.286, 14.32], [7.05, 7.011, 13.43], [8.097, 4.794, 12.338], [6.448, 7.15, 15.284], [0.981, -0.062, 16.868], [6.143, 1.247, 14.739], [8.536, 8.12, 15.657], [10.006, 9.422, 14.291], [1.628, 3.645, 15.917], [8.102, 4.238, 17.559], [8.777, 0.544, 11.187]]}, "run_times": ["melt and quench of 2 cells with the learned potential PET-MAD, 64 runs (164 atoms): 2,057 to 5,938 s each on 4 vCPUs (AMD EPYC, Intel Xeon).", "r²SCAN relaxation, 128 runs (164 atoms): 103 to 852 s each on 16 vCPUs (AMD EPYC, Intel Xeon).", "HSE06 single point, 4 runs (164 atoms): 403 to 654 s each on 16 vCPUs (AMD EPYC)."]}